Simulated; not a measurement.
{"formula": "CuI", "space_group": "F-43m", "property": "sound speeds, the Debye temperature, and rough estimates of the thermal conductivity", "method": {"name": "Christoffel's equation for sound, starting from the crystal as relaxed in vdW-DF-cx", "program": "VASP 6.6.1", "run_in": "vdW-DF-cx", "by_quantity": ["Debye temperature, longitudinal speed of sound, transverse speed of sound: vdW-DF-cx, from the elastic constants"], "in_general": "The elastic constants, from strained cells in the ground state's own method, give the speeds and the Debye temperature. Cahill's model gives the conductivity of a glass, and Slack's formula a rough one for the crystal, with no scattering calculated and the anharmonicity guessed from Poisson's ratio. In our test on 51 measured crystals, with r²SCAN's elastic constants, Slack's was typically off by a factor of 2.6, either way. The ground state's own program gives the stresses. Our own scripts fit the elastic constants to them, and apply the published formulas."}, "values": {"longitudinal_sound_speed_of_a_polycrystal_in_km/s": 3.33, "shear_sound_speed_of_a_polycrystal_in_km/s": 1.57, "Debye_mean_of_the_sound_speeds_in_km/s": 1.74, "highest_sound_speed_in_any_direction_in_km/s": 3.55, "lowest_sound_speed_in_any_direction_in_km/s": 1.18, "acoustic_impedance_of_a_polycrystal_in_MRayl": 19.6, "Debye_temperature_from_the_elastic_constants_in_K": 174, "least_lattice_thermal_conductivity_at_300_K_by_Cahill's_model_in_W/(m_K)": 0.39, "lattice_thermal_conductivity_at_300_K_by_Slack's_formula_in_W/(m_K)": 2.0}, "structure": {"cell": {"a": 5.982}, "sites": [["Cu", "4a", 0, 0, 0], ["I", "4c", 0.25, 0.25, 0.25]], "relaxed_in": "vdW-DF-cx", "starting_structure": "a measured one from the Crystallography Open Database"}, "notes_on_the_results": {"notes": ["Sound, from the elastic constants by VASP's vdW-DF-cx: in a polycrystal 3.33 km/s lengthwise and 1.57 in shear, from a bulk modulus of 45.9 GPa, a shear modulus of 14.6 GPa and a density of 5.91 g/cm³. Its acoustic impedance is 19.6 MRayl.", "The three waves' speeds in km/s are 3.10, 1.90 and 1.90 along a. Over all directions they range from 1.18 to 3.55.", "Debye temperature: 174 K, from a mean speed of 1.74 km/s, which is over the single crystal's directions and weights the slowest waves most.", "Cahill's model gives 0.39 W/(m K) at 300 K for the conductivity that its lattice would have as a glass, which is roughly the least that it could have.", "Slack's formula gives 2 W/(m K) at 300 K, for 2 atoms in the primitive cell and a Grüneisen parameter of 2.19, which is only guessed from Poisson's ratio, 0.36. No scattering of phonons was calculated."]}, "run_times": {"this_calculation": ["The learned potential PET-OMat, finite-difference Hessian to precondition DFT's relaxation, 2 runs (2 atoms): 8 s each on 4 vCPUs (AMD EPYC).", "VASP, vdW-DF-cx relaxation in a fixed cell for the elastic constants, 2 runs (2 atoms, 7×7×7 k-mesh, 2 steps): 26 to 31 s each on 16 vCPUs (AMD EPYC).", "Together these used 16 vCPU-minutes."]}}